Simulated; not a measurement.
{"molecule": "MnF", "what": "The cross section and rate for the ionisation of manganese monofluoride by electrons, with its polarisability, in the gas", "formula": "FMn", "about": "Each species is calculated as one molecule in vacuum, in its lowest form found. Molecules are chosen to fill series, and some have never been made.", "series": ["The ions of MF, in the gas", "The ions of MnX, in the gas", "The ions of MnOₙF, in the gas", "The ions of MnFₙ, in the gas"], "method": {"structure": "The lowest form found of the neutral, a septet, from starts that the learned potential OrbMol-v2 proposed. It was relaxed in ωB97X-D3(BJ), in PySCF.", "cross_section": "The binary-encounter-Bethe (BEB) model of Kim and Rudd (Phys. Rev. A 50, 3954), a formula with no fitted constant, on the binding and kinetic energies of Hartree–Fock orbitals from PySCF 2.15.1. Those are in def2-TZVP. The level with the largest share (99%) of the orbital that ωB97X-D3(BJ)'s ion lacks is moved to ωB97M-V's vertical ionisation energy, as is any that lies above that, and the others keep Hartree–Fock's energies, which are often too deep. The rates depend strongly on those levels, so they're rougher than the peak. It's the total over all the ions that a collision gives, but leaves out excitation followed by autoionisation. Orbitals of like energies are listed together. Atoms beyond Ne have that basis uncontracted, and SBKJC core potentials, after Huo and Kim (Chem. Phys. Lett. 319, 576). Ionisation from those cores is left out.", "on_G₀W₀'s_levels": "The same sum, on ωB97X-D3(BJ)'s orbitals in that basis, with their binding energies from PySCF's G₀W₀ (density-fitted, by analytic continuation), and with no level moved. Each estimates a band of the photoelectron spectrum, without spin–orbit coupling, though beyond about 20 eV a real band often breaks up into satellites. Levels that DFT puts deeper than 40 eV only keep DFT's energies, and are marked so. A level's make-up is Löwdin's, in the free atoms' orbitals. Each spin has levels of its own, which only roughly stand for the ion's multiplets.", "dipole_and_polarisability": "ωB97M-V without its VV10 term, in PySCF, with all electrons in x2c-TZVPPall and diffuse functions. The polarisability is the electronic part alone, from the dipole in small static fields."}, "checks_against_measurements": ["On 1 measured peak cross section of a transition metal's compound, BEB on Hartree–Fock's levels is off by 0.30 Å² (2.0%), but that is too few to judge. BEB on G₀W₀'s levels is off by 9.7%.", "The rates, and the cross sections away from the peak, aren't checked.", "On 23 measured first photoelectron bands of transition metals' compounds (mostly closed shells), G₀W₀ is off by a mean of 0.25 eV (2.6%) and at most 0.7 eV, which passes the limit of 5% that was set beforehand. Their deeper levels aren't checked.", "On 16 measured polarisabilities (of hydrides, halides, three metallocenes and OsO4), ωB97M-V is off by a mean of 0.31 Å³ (3.6%), which passes the limit of 6% that was set beforehand, as do its trends. It had no case like this one, so this counts as unchecked."], "vertical_ionisation_energy_eV": {"ωB97M-V": 8.04, "PBE0-D3(BJ)": 8.19, "r²SCAN-D4": 8.28, "B2GP-PLYP-D3(BJ)": 8.1, "CCSD(T)": 8.16}, "Hartree–Fock_orbitals_[binding_eV,kinetic_eV,electrons]": [[8.0, 16.1, 1, "moved to the ionisation energy"], [14.1, 112.1, 1], [14.3, 98.8, 2], [14.6, 79.0, 2], [15.3, 81.7, 1], [17.7, 165.1, 4], [18.3, 139.1, 1], [39.3, 105.6, 2], [60.8, 92.0, 3], [75.4, 94.6, 3], [99.7, 50.3, 1], [112.0, 51.2, 1], [712.2, 1013.4, 2]], "BEB_cross_section_Å²": {"10 eV": 0.327, "12 eV": 0.628, "15 eV": 1.01, "20 eV": 1.84, "30 eV": 3.04, "50 eV": 4.03, "70 eV": 4.34, "100 eV": 4.42, "200 eV": 3.9, "500 eV": 2.58, "1000 eV": 1.66}, "its_peak": {"eV": 92, "Å²": 4.42}, "BEB_rate_coefficient_for_Maxwellian_electrons_m³_per_s": {"kT = 2 eV": {"value": 3.2e-16, "with_the_methods'_highest_and_lowest_ionisation_energies": [2.7e-16, 3.2e-16]}, "kT = 3 eV": {"value": 1.7e-15, "with_the_methods'_highest_and_lowest_ionisation_energies": [1.5e-15, 1.7e-15]}, "kT = 5 eV": {"value": 8e-15, "with_the_methods'_highest_and_lowest_ionisation_energies": [7.4e-15, 8e-15]}, "kT = 10 eV": {"value": 3.3e-14, "with_the_methods'_highest_and_lowest_ionisation_energies": [3.2e-14, 3.3e-14]}}, "on_G₀W₀'s_levels": {"G₀W₀_levels_[binding_eV,kinetic_eV,electrons,make-up]": [[8.1, 24.3, 1, "76% Mn 4s"], [12.1, 128.2, 1, "52% Mn 3d, 35% F 2p"], [12.3, 127.1, 2, "63% F 2p, 35% Mn 3d"], [13.0, 80.2, 2, "95% F 2p"], [13.8, 84.1, 1, "90% F 2p"], [14.1, 172.9, 2, "99% Mn 3d"], [14.6, 130.3, 2, "64% Mn 3d, 36% F 2p"], [15.3, 116.6, 1, "54% F 2p, 42% Mn 3d"], [34.2, 107.0, 2, "95% F 2s"], [55.9, 92.1, 3, "100% Mn 3p", "DFT's"], [62.6, 94.1, 3, "100% Mn 3p", "DFT's"], [88.9, 50.2, 1, "100% Mn 3s", "DFT's"], [95.1, 51.0, 1, "100% Mn 3s", "DFT's"], [671.2, 1012.9, 2, "100% F 1s", "DFT's"]], "BEB_cross_section_Å²": {"10 eV": 0.252, "12 eV": 0.498, "15 eV": 1.04, "20 eV": 2.09, "30 eV": 3.44, "50 eV": 4.61, "70 eV": 5.02, "100 eV": 5.14, "200 eV": 4.57, "500 eV": 3.03, "1000 eV": 1.94}, "its_peak": {"eV": 96, "Å²": 5.14}, "BEB_rate_coefficient_for_Maxwellian_electrons_m³_per_s": {"kT = 2 eV": 2.8e-16, "kT = 3 eV": 1.6e-15, "kT = 5 eV": 8.3e-15, "kT = 10 eV": 3.7e-14}, "agreement": "Its first level, at 8.09 eV, is 1% above ωB97M-V's vertical ionisation energy. Its peak is 16% above that on Hartree–Fock's levels, and its rate at kT = 3 eV is 5% below theirs."}, "in_ωB97M-V": {"dipole_moment_D": 2.53, "mean_polarisability_Å³": 6.97}, "atoms_in_ωB97X-D3(BJ)_Å": "Mn 0.000 0.000 0.000; F 0.528 0.508 1.684", "run_times": ["ωB97X-D3(BJ) relaxations of a neutral species, with its vibrations, and its single points in four functionals and with spin–orbit coupling, and its ions at that structure, its Hartree–Fock orbitals and its dipole in small fields, in PySCF (2 atoms): 158 s on 4 vCPUs (AMD EPYC).", "ωB97X-D3(BJ) single points of a neutral and its cation, with the neutral's Hartree–Fock orbitals and G0W0 levels, in PySCF (2 atoms): 28 s on 4 vCPUs (Intel Xeon)."]}